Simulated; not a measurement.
{"formula": "Ca2MgCu3", "space_group": "R-3m", "property": "optical response and colour of a metal", "method": {"name": "r²SCAN", "program": "dft", "known_error": "In our tests on 21 metals, its reflectance near 633 nm missed the measured one by 4 percentage points in the median, but by 19 to 28 in copper, TiN and AuAl₂, and in an earlier test by 38 in VN."}, "notes": ["The spectrum is that of independent particles, without local fields or spin–orbit coupling. The free electrons' damping isn't calculated, but taken as 0.1 eV. The transitions between bands are smeared by 0.1 eV, and their lifetimes, which would smooth peaks and dips, are left out.", "A reflectance is a flat surface's at normal incidence, and the colour is that of its mirror reflection in daylight. They and ε are means over polarisations. The film is free-standing and has that mean ε, and the sunlight is AM1.5G. The sphere is far smaller than the wavelength, and a value for a range is a mean over photon energy.", "r²SCAN puts the filled d bands of Cu too high, so any transitions from them begin too low, in a true metal by some tenths of an eV.", "The lowest plasmon is taken as the first energy at which ε₁ rises through zero with an ε₂ under 2, or under 5 if that zero is sharp. The strongest peak of energy loss can lie far higher. Over 8 eV ε₁ often grazes zero, so the plasmon can be many eV wide, and another zero could have counted. Its energy hasn't been tested against measurement."], "structure": {"cell": {"a": 5.534, "c": 13.126}, "sites": [["Ca", "6c", 0, 0, 0.3767], ["Mg", "3a", 0, 0, 0], ["Cu", "9d", 0.5, 0, 0.5]], "relaxed_in": "r²SCAN", "starting_structure": "a calculated one from the Alexandria database"}, "values": {"unscreened_plasma_energy_of_free_electrons_eV": 5.3, "least_unscreened_plasma_energy_over_polarisations_eV": 5.24, "polarisation_of_plasmon_and_onset": "none, as they are those of the mean ε", "lowest_plasmon_eV": 10.62, "interband_onset_eV": null, "reflectance_percent": {"450 nm": 49, "550 nm": 77, "633 nm": 82, "650 nm": 83}, "permittivity_at_633_nm": {"ε1": -13, "ε2": 5.4}, "interband_ε2": {"0.5 eV": 125, "0.75 eV": 78, "1 eV": 26, "1.25 eV": 18, "1.5 eV": 9.7, "2 eV": 4.9, "3 eV": 5.4, "5 eV": 4.0}, "plasmonic_quality_−ε1/ε2_at_633_nm": 2.4, "colour_CIELAB": {"L*": 90, "a*": -3, "b*": 22, "C*": 22}, "sunlight_absorbed_by_an_opaque_piece_percent": 22, "daylight_through_a_10_nm_film_percent": 53, "width_of_hyperbolic_range_eV": 0.0, "absorption_of_a_small_sphere_in_water_um2_per_um3": {"400 to 700 nm": 39, "700 to 1350 nm": 2.4}, "mean_interband_ε2_from_800_to_2500_nm": 46}, "ground_state": {"method": "r²SCAN", "program": "dft", "energy_above_hull_meV_per_atom": 93, "magnetic_order": "none"}, "notes_on_the_results": {"notes": ["The free electrons' plasma energy is 5.30 eV (5.2 across c and 5.4 along c). With the transitions between bands, the lowest plasmon lies at 10.62 eV, where the mean ε₁ rises through zero and ε₂, with the free electrons' part, is 0.81.", "Up to 8 eV, the mean ε₂ of the transitions between bands has a local peak of 5.5 at 3.1 eV. It is already over 1 at 0.3 eV, the lowest energy that is looked at, so no onset is given. A clear window, in which it stays under 1 just above the plasmon, is looked for only where the plasmon lies under 5 eV.", "Between 0.5 and 5 eV, a small sphere of it in water absorbs with its most prominent peak at 2.56 eV, where its cross-section for each volume is 69 μm² per μm³ and ε is −3.4 + 2.7i for the polarisation that absorbs most. By 5 eV that cross-section has risen further, to 95. The sphere's plasmon needs ε₁ near −3.5 and a small ε₂.", "From 2.83 eV to 3.00 eV, ε₁ is negative for one polarisation and positive for another. But to count as hyperbolic it has to be larger in size than ε₂ in both, and no such range is 0.05 eV wide. Within that stretch it comes nearest at 2.92 eV, where ε is −4.1 + 5.0i across c and 0.49 + 5.7i along c."]}, "run_times": {"this_property": ["r²SCAN single point with independent-particle optics (6 atoms, 8×8×8 k-mesh, 90 bands, k·p interpolation between the k-points): 45 s on 4 vCPUs (AMD EPYC)."]}}